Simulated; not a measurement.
{"material": "amorphous Tm₀.₇La₀.₃O₁.₂₉N₀.₁₄ on GaN", "family": "amorphous insulators on GaN and silicon carbide", "design": {"channel": "GaN", "host": "Tm", "guest": "La", "share": 0.3, "nitrogen": 0.1}, "what": "one cell of amorphous Tm₀.₇La₀.₃O₁.₂₉N₀.₁₄", "formula": "La12Tm28N6O51", "method": "Quenched from the melt with the learned potential PET-MAD, which also gave the vibrations, and relaxed with its cell in r²SCAN (our DFT code). The gap with vibrations is from one snapshot, so its difference from the gap at rest is noisy. A gap is at Γ. It passes over one filled level for every 20 anions, and up to as many empty ones that are spread over fewer than ten atoms. The optical permittivity is from r²SCAN in VASP.", "check_against_measurements": {"summary": "Barriers for holes were compared with 18 photoemission values from three groups, mostly of simple oxides on GaN. A change of insulator within one group's values was 0.63 eV off, against 1.03 eV for predicting no change, but among the metal oxides alone it was hardly better than predicting no change. Barriers for electrons failed the same check (1.6 eV off, no better than no change), and oxynitrides, the interface's own dipole and the other properties are unchecked.", "properties": {"barrier for holes": {"bar": "missed, with an error in a change of 0.63 eV, where 0.5 was allowed and predicting no change gives 1.03", "least_change_taken_as_resolved": "0.65 eV"}}, "failed": {"barrier for electrons": "an error in a change of 1.63 eV, against a bar of 0.50 and 1.60 for predicting no change"}}, "known_limit": "Against 12 measured cases on GaN and SiC, ten of this method's conduction edges were within about 0.8 eV, as often high as low. MgO's was about 3 eV too low, and that of an oxide of Al and Ti 1.5 eV too high. So a change in the barrier for electrons between insulators was no better than predicting none. Where our DFT code holds a lanthanide's 4f shell in the core, it uses pslibrary's PAW files with an added f projector. That projector was set by agreement with VASP, so a repeat in VASP isn't wholly independent.", "caveats": ["The learned potential treated Tm as Lu. DFT has Tm with its 4f shell in the core, so the edges leave out any 4f levels.", "By our own rule, a cell is partly crystallised if its cations' strongest Bragg peak is over half a perfect crystal's. Glassy ones have 0.15 to 0.4 of it, and some lie between.", "The hybrid's gaps of these glasses can miss those of real films by about 2 eV either way. Silica's is 9.9 eV against a measured 8.9 (Afanas'ev and Stesmans, 2000), and MgO's barriers on GaN are 2.3 eV for holes and 0.1 for electrons, against a measured 1.2 and 2.8 (Supardan and colleagues, 2019)."], "quench_ps": 13.8, "partly_crystallised": false, "density_g_cm3": 7.816, "optical_permittivity_zz": 4.104, "gap_ev": {"r2scan": 2.663, "hse06": 3.445, "dielectric_dependent_pbe0": 4.12, "dielectric_dependent_pbe0_with_vibrations": 4.017}, "cations": {"La": {"anions_around": 6.0, "median_bond_angstrom": 2.442}, "Tm": {"anions_around": 5.75, "median_bond_angstrom": 2.237}}, "largest_force_left_ev_angstrom": 0.026, "structure_from_learned_potential": {"lattice_angstrom": [[11.463, 0.0, 0.0], [0.0, 11.463, 0.0], [0.0, 0.0, 11.463]], "sites_fractional": [["O", 0.1828, 0.1829, 0.5631], ["La", 0.273, 0.372, 0.6048], ["O", 0.473, 0.0967, 0.3288], ["Tm", 0.5641, 0.8626, 0.7819], ["Tm", 0.2, 0.459, 0.2875], ["O", 0.5668, 0.8188, 0.1725], ["O", 0.8604, 0.3949, 0.4887], ["Tm", 0.1401, 0.6301, 0.8785], ["O", 0.5503, 0.5652, 0.1991], ["O", 0.5477, 0.3158, 0.2447], ["O", 0.6255, 0.9507, 0.6217], ["O", 0.9835, 0.5851, 0.9827], ["N", 0.2665, 0.0811, 0.195], ["O", 0.75, 0.5446, 0.7595], ["La", 0.0049, 0.5223, 0.6326], ["Tm", 0.9469, 0.5245, 0.3648], ["O", 0.5279, 0.5104, 0.9717], ["O", 0.758, 0.9657, 0.3826], ["Tm", 0.5771, 0.5985, 0.8215], ["Tm", 0.6234, 0.4133, 0.1024], ["N", 0.7941, 0.5106, 0.245], ["O", 0.992, 0.3322, 0.7202], ["Tm", 0.4858, 0.2686, 0.4201], ["Tm", 0.6336, 0.137, 0.6057], ["Tm", 0.3764, 0.4072, 0.8967], ["O", 0.2839, 0.269, 0.7966], ["O", 0.6609, 0.9805, 0.8965], ["Tm", 0.4079, 0.2156, 0.1633], ["O", 0.3164, 0.6075, 0.2598], ["O", 0.7832, 0.3783, 0.0026], ["O", 0.2651, 0.3327, 0.1685], ["O", 0.4771, 0.2806, 0.999], ["Tm", 0.6912, 0.6754, 0.238], ["La", 0.9697, 0.2169, 0.522], ["O", 0.1176, 0.7976, 0.9766], ["Tm", 0.6944, 0.8941, 0.0605], ["Tm", 0.9349, 0.4528, 0.1102], ["O", 0.3617, 0.6677, 0.5018], ["O", 0.3391, 0.8663, 0.3389], ["Tm", 0.7308, 0.3606, 0.3531], ["Tm", 0.1608, 0.952, 0.0978], ["O", 0.6558, 0.1932, 0.786], ["N", 0.0773, 0.8655, 0.2384], ["O", 0.6636, 0.2032, 0.437], ["O", 0.774, 0.2472, 0.2131], ["Tm", 0.3141, 0.0967, 0.6833], ["Tm", 0.8734, 0.1725, 0.0726], ["O", 0.4486, 0.201, 0.5918], ["N", 0.8291, 0.1043, 0.6177], ["O", 0.4421, 0.4888, 0.7383], ["Tm", 0.9295, 0.973, 0.2947], ["La", 0.2167, 0.0335, 0.3968], ["Tm", 0.3525, 0.649, 0.686], ["O", 0.659, 0.7494, 0.8991], ["N", 0.0647, 0.6042, 0.2399], ["Tm", 0.8013, 0.0448, 0.7951], ["O", 0.5536, 0.7106, 0.6594], ["La", 0.4791, 0.8441, 0.4854], ["Tm", 0.1161, 0.2199, 0.1834], ["O", 0.0049, 0.6817, 0.7484], ["La", 0.8002, 0.3426, 0.8092], ["O", 0.029, 0.3689, 0.2689], ["Tm", 0.426, 0.9507, 0.1964], ["La", 0.4089, 0.6615, 0.079], ["O", 0.1192, 0.494, 0.4702], ["Tm", 0.0025, 0.7295, 0.1207], ["La", 0.0714, 0.8739, 0.6823], ["Tm", 0.2959, 0.8775, 0.8761], ["La", 0.8505, 0.7039, 0.8723], ["La", 0.7001, 0.5859, 0.5509], ["Tm", 0.8167, 0.9281, 0.5505], ["O", 0.8684, 0.88, 0.742], ["O", 0.6028, 0.6912, 0.4056], ["O", 0.9985, 0.9245, 0.4947], ["O", 0.3106, 0.9484, 0.5715], ["La", 0.0933, 0.2099, 0.8702], ["O", 0.2213, 0.7621, 0.7532], ["O", 0.2008, 0.5263, 0.7191], ["Tm", 0.459, 0.5561, 0.3724], ["O", 0.4302, 0.0028, 0.817], ["N", 0.8068, 0.0141, 0.1468], ["O", 0.8143, 0.7504, 0.1], ["O", 0.3473, 0.3992, 0.4112], ["La", 0.1816, 0.7286, 0.361], ["O", 0.4285, 0.7406, 0.8505], ["O", 0.5453, 0.0677, 0.1005], ["O", 0.0497, 0.0919, 0.058], ["O", 0.5884, 0.4399, 0.4582], ["Tm", 0.671, 0.0977, 0.2683], ["O", 0.0256, 0.3098, 0.0357], ["O", 0.8884, 0.1691, 0.8864], ["Tm", 0.5379, 0.1219, 0.918], ["O", 0.1768, 0.0155, 0.8023], ["O", 0.0321, 0.1243, 0.3348], ["O", 0.3341, 0.869, 0.0569], ["O", 0.2785, 0.5454, 0.9702], ["O", 0.8847, 0.6466, 0.5003]]}, "structure_after_r2scan": {"lattice_angstrom": [[11.47, 0.286, 0.294], [0.286, 11.635, 0.127], [0.294, 0.127, 11.633]], "sites_fractional": [["O", 0.1825, 0.1883, 0.5812], ["La", 0.2638, 0.3755, 0.6056], ["O", 0.455, 0.1047, 0.3273], ["Tm", 0.5718, 0.8663, 0.7718], ["Tm", 0.1987, 0.4652, 0.3018], ["O", 0.5564, 0.8059, 0.1616], ["O", 0.8429, 0.3927, 0.4886], ["Tm", 0.1412, 0.6325, 0.8815], ["O", 0.546, 0.5546, 0.1937], ["O", 0.5726, 0.2861, 0.2334], ["O", 0.6348, 0.9519, 0.6121], ["O", 0.9862, 0.5853, 0.9912], ["N", 0.2646, 0.0773, 0.1736], ["O", 0.7627, 0.5424, 0.7583], ["La", 0.9906, 0.5339, 0.64], ["Tm", 0.9393, 0.5221, 0.3655], ["O", 0.5283, 0.5095, 0.9638], ["O", 0.7763, 0.9747, 0.3798], ["Tm", 0.5839, 0.6052, 0.8189], ["Tm", 0.609, 0.4055, 0.0937], ["N", 0.7972, 0.5055, 0.242], ["O", 0.9849, 0.3432, 0.7257], ["Tm", 0.4836, 0.2755, 0.4152], ["Tm", 0.6384, 0.1363, 0.6022], ["Tm", 0.3852, 0.4103, 0.887], ["O", 0.2946, 0.2704, 0.8001], ["O", 0.6593, 0.9818, 0.8846], ["Tm", 0.4092, 0.2024, 0.1622], ["O", 0.3111, 0.6099, 0.2615], ["O", 0.7818, 0.3601, 0.0145], ["O", 0.2714, 0.3223, 0.2059], ["O", 0.4827, 0.2841, 0.9993], ["Tm", 0.6831, 0.6665, 0.2242], ["La", 0.976, 0.229, 0.5222], ["O", 0.1087, 0.7975, 0.978], ["Tm", 0.6788, 0.8996, 0.0532], ["Tm", 0.9338, 0.4461, 0.1058], ["O", 0.3662, 0.6745, 0.5065], ["O", 0.3359, 0.8753, 0.3436], ["Tm", 0.7374, 0.3502, 0.347], ["Tm", 0.1486, 0.9525, 0.091], ["O", 0.6576, 0.1956, 0.7816], ["N", 0.0609, 0.8715, 0.2311], ["O", 0.6565, 0.2013, 0.4361], ["O", 0.8234, 0.2108, 0.2515], ["Tm", 0.3209, 0.1002, 0.6862], ["Tm", 0.862, 0.1753, 0.0677], ["O", 0.4492, 0.2036, 0.5869], ["N", 0.8416, 0.0999, 0.6103], ["O", 0.4601, 0.4954, 0.7365], ["Tm", 0.9313, 0.0128, 0.2713], ["La", 0.2445, 0.0524, 0.4005], ["Tm", 0.3582, 0.6499, 0.6869], ["O", 0.6596, 0.7512, 0.8924], ["N", 0.0617, 0.6224, 0.2642], ["Tm", 0.8067, 0.0499, 0.7916], ["O", 0.5606, 0.7143, 0.6516], ["La", 0.4807, 0.8419, 0.4834], ["Tm", 0.1147, 0.224, 0.19], ["O", 0.011, 0.685, 0.7537], ["La", 0.7944, 0.3415, 0.8116], ["O", 0.0319, 0.3838, 0.2581], ["Tm", 0.4124, 0.9373, 0.1825], ["La", 0.4006, 0.6531, 0.0798], ["O", 0.1017, 0.4594, 0.4811], ["Tm", 0.9947, 0.7298, 0.1281], ["La", 0.0752, 0.8811, 0.6951], ["Tm", 0.3004, 0.8764, 0.876], ["La", 0.8524, 0.7117, 0.8788], ["La", 0.688, 0.5722, 0.5428], ["Tm", 0.832, 0.9237, 0.5437], ["O", 0.8697, 0.8813, 0.7461], ["O", 0.6009, 0.686, 0.3949], ["O", 0.0233, 0.8846, 0.5102], ["O", 0.3261, 0.9579, 0.5748], ["La", 0.0965, 0.2205, 0.8579], ["O", 0.2256, 0.7655, 0.7608], ["O", 0.2083, 0.5296, 0.7218], ["Tm", 0.4516, 0.5642, 0.3723], ["O", 0.4326, 0.0025, 0.8142], ["N", 0.7796, 0.0228, 0.1314], ["O", 0.8068, 0.7542, 0.0938], ["O", 0.3462, 0.4134, 0.4207], ["La", 0.155, 0.7559, 0.3666], ["O", 0.4346, 0.743, 0.8427], ["O", 0.5278, 0.0515, 0.0852], ["O", 0.0196, 0.0875, 0.1103], ["O", 0.5833, 0.436, 0.44], ["Tm", 0.6687, 0.0975, 0.2745], ["O", 0.0343, 0.3005, 0.0311], ["O", 0.8975, 0.1664, 0.8808], ["Tm", 0.531, 0.1209, 0.9103], ["O", 0.1798, 0.024, 0.8135], ["O", 0.0552, 0.1308, 0.3546], ["O", 0.324, 0.8535, 0.056], ["O", 0.2814, 0.5434, 0.9677], ["O", 0.8711, 0.636, 0.5071]]}, "run_times": ["r²SCAN and HSE06 on the channel's crystal in our DFT code (4 atoms): 11 s on 16 vCPUs (Intel Xeon).", "melt, quench and vibrations of the glass with PET-MAD, 6 runs (97 atoms): 993 to 2,987 s each on 4 vCPUs (AMD EPYC, Intel Xeon).", "r²SCAN relaxation of the glass in our DFT code, 6 runs (97 atoms): 182 to 923 s each on 16 vCPUs (AMD EPYC, Intel Xeon).", "levels of the glass in our DFT code, once with HSE06 and twice with dielectric-dependent PBE0, 6 runs (97 atoms): 268 to 730 s each on 16 vCPUs (AMD EPYC, Intel Xeon).", "melt and quench of the insulator on the channel with PET-MAD, 10 runs (281 atoms): 1,071 to 1,629 s each on 16 vCPUs (AMD EPYC).", "r²SCAN relaxation of the stack in our DFT code, 10 runs (371 atoms): 504 to 968 s each on 16 vCPUs (AMD EPYC, Intel Xeon)."]}